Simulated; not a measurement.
{"formula": "NaFeO2", "space_group": "Pna2_1", "property": "magnetic order and moments", "units": {"net spin moment": "μB per formula unit", "spin moment of Fe": "μB"}, "notes": ["An atom's calculated moment is the spin within a sphere whose radius is about 0.4 of its shortest bond. That isn't what is measured: in an ionic crystal it leaves out part of the ion's spin, a tenth in one test. So no difference from a measured moment is worked out.", "The measured volume is a single paper's, mostly at room temperature, and other papers' can differ from it by 1 or 2%.", "A ground state's magnetic order is among collinear orders.", "A ground state's net spin moment is of the spins alone.", "A ground state's spin moment of Fe is of the spin within an atomic sphere.", "A hybrid's magnetic order is among a few collinear orders from r²SCAN's search.", "The starting structure is a measured one from the Crystallography Open Database, with 16 atoms in the primitive cell.", "The ground states with a U are in r²SCAN+U (U = 2.5 eV on Fe) and PBE+U (U = 3.5 eV on Fe).", "Each ground state has the lowest of a few collinear magnetic orders, which needn't be the real crystal's.", "A method without structure_from relaxed the crystal itself. Its time sums all of its runs on this crystal, with any search of magnetic orders. A method with structure_from starts from that ground state, whose runs its time leaves out, and so does one with relaxed_again_from, which then relaxes the crystal by its own method. Runs on elements and free atoms, which many crystals share, are mostly left out too. Machines differ, so like runs' times can differ severalfold. K-points are counted before symmetry."], "calculated": {"the local density approximation": [{"method": "LDA", "program": "our DFT code", "qualified_as": {"net spin moment": "in its own antiferromagnetic order"}, "values": {"magnetic order": "antiferromagnetic", "net spin moment": 0.0, "spin moment of Fe": 2.96}, "volume_above_measured_percent": -7.4, "vCPU_hours": 1.6, "longest_run": "Our DFT code, LDA single point (32 atoms, 4×4×4 k-mesh, spin-polarised, light settings): 71 s on 16 vCPUs (Intel Xeon)"}], "GGAs": [{"method": "AM05", "program": "VASP 6.6.1", "qualified_as": {"net spin moment": "in its own antiferromagnetic order"}, "values": {"magnetic order": "antiferromagnetic", "net spin moment": 0.0, "spin moment of Fe": 3.13}, "volume_above_measured_percent": -0.9}, {"method": "BLYP", "program": "our DFT code", "qualified_as": {"net spin moment": "in its own antiferromagnetic order"}, "values": {"magnetic order": "antiferromagnetic", "net spin moment": 0.0, "spin moment of Fe": 3.24}, "volume_above_measured_percent": 4.0, "vCPU_hours": 0.97, "longest_run": "Our DFT code, BLYP single point (16 atoms, 192 k-points, spin-polarised): 31 s on 4 vCPUs (AMD EPYC)"}, {"method": "PBE", "program": "VASP 6.6.1", "qualified_as": {"net spin moment": "in its own antiferromagnetic order"}, "values": {"magnetic order": "antiferromagnetic", "net spin moment": 0.0, "spin moment of Fe": 3.23}, "volume_above_measured_percent": 1.6}, {"method": "PBE", "program": "our DFT code", "qualified_as": {"net spin moment": "in its own antiferromagnetic order"}, "values": {"magnetic order": "antiferromagnetic", "net spin moment": 0.0, "spin moment of Fe": 3.23}, "volume_above_measured_percent": 1.6, "vCPU_hours": 1.1, "longest_run": "Our DFT code, PBE single point with band energies (16 atoms, 200 k-points, bands at 102 k-points, spin-polarised): 29 s on 16 vCPUs (AMD EPYC)"}, {"method": "PBEsol", "program": "our DFT code", "qualified_as": {"net spin moment": "in its own antiferromagnetic order"}, "values": {"magnetic order": "antiferromagnetic", "net spin moment": 0.0, "spin moment of Fe": 3.14}, "volume_above_measured_percent": -2.4, "vCPU_hours": 1.2, "longest_run": "Our DFT code, PBEsol single point (32 atoms, 32 k-points, spin-polarised, light settings): 44 s on 16 vCPUs (Intel Xeon)"}, {"method": "PBEsol", "program": "VASP 6.6.1", "qualified_as": {"net spin moment": "in its own antiferromagnetic order"}, "values": {"magnetic order": "antiferromagnetic", "net spin moment": 0.0, "spin moment of Fe": 3.13}, "volume_above_measured_percent": -2.1}, {"method": "revPBE", "program": "our DFT code", "qualified_as": {"net spin moment": "in its own antiferromagnetic order"}, "values": {"magnetic order": "antiferromagnetic", "net spin moment": 0.0, "spin moment of Fe": 3.29}, "volume_above_measured_percent": 5.3, "vCPU_hours": 0.89, "longest_run": "Our DFT code, revPBE single point (16 atoms, 192 k-points, spin-polarised): 31 s on 4 vCPUs (AMD EPYC)"}, {"method": "RPBE", "program": "our DFT code", "qualified_as": {"net spin moment": "in its own antiferromagnetic order"}, "values": {"magnetic order": "antiferromagnetic", "net spin moment": 0.0, "spin moment of Fe": 3.31}, "volume_above_measured_percent": 6.2, "vCPU_hours": 0.81, "longest_run": "Our DFT code, RPBE single point (16 atoms, 192 k-points, spin-polarised): 32 s on 4 vCPUs (AMD EPYC)"}], "GGAs with dispersion forces": [{"method": "BEEF-vdW", "program": "VASP 6.6.1", "qualified_as": {"net spin moment": "in its own antiferromagnetic order"}, "values": {"magnetic order": "antiferromagnetic", "net spin moment": 0.0, "spin moment of Fe": 3.35}, "volume_above_measured_percent": 3.1}, {"method": "optB86b-vdW", "program": "VASP 6.6.1", "qualified_as": {"net spin moment": "in its own antiferromagnetic order"}, "values": {"magnetic order": "antiferromagnetic", "net spin moment": 0.0, "spin moment of Fe": 3.21}, "volume_above_measured_percent": -1.1}, {"method": "optB88-vdW", "program": "VASP 6.6.1", "qualified_as": {"net spin moment": "in its own antiferromagnetic order"}, "values": {"magnetic order": "antiferromagnetic", "net spin moment": 0.0, "spin moment of Fe": 3.21}, "volume_above_measured_percent": -0.8}, {"method": "PBE+D3", "program": "our DFT code", "qualified_as": {"net spin moment": "in its own antiferromagnetic order"}, "values": {"magnetic order": "antiferromagnetic", "net spin moment": 0.0, "spin moment of Fe": 3.21}, "volume_above_measured_percent": -1.1, "vCPU_hours": 1.1, "longest_run": "Our DFT code, PBE+D3 single point (16 atoms, 200 k-points, spin-polarised): 68 s on 16 vCPUs (Intel Xeon)"}, {"method": "rev-vdW-DF2", "program": "VASP 6.6.1", "qualified_as": {"net spin moment": "in its own antiferromagnetic order"}, "values": {"magnetic order": "antiferromagnetic", "net spin moment": 0.0, "spin moment of Fe": 3.2}, "volume_above_measured_percent": -0.8}, {"method": "revPBE+D3", "program": "our DFT code", "qualified_as": {"net spin moment": "in its own antiferromagnetic order"}, "values": {"magnetic order": "antiferromagnetic", "net spin moment": 0.0, "spin moment of Fe": 3.25}, "volume_above_measured_percent": -0.1, "vCPU_hours": 0.88, "longest_run": "Our DFT code, revPBE+D3 single point (16 atoms, 192 k-points, spin-polarised): 30 s on 4 vCPUs (AMD EPYC)"}, {"method": "rVV10", "program": "VASP 6.6.1", "qualified_as": {"net spin moment": "in its own antiferromagnetic order"}, "values": {"magnetic order": "antiferromagnetic", "net spin moment": 0.0, "spin moment of Fe": 3.2}, "volume_above_measured_percent": 0.4}, {"method": "vdW-DF-cx", "program": "VASP 6.6.1", "qualified_as": {"net spin moment": "in its own antiferromagnetic order"}, "values": {"magnetic order": "antiferromagnetic", "net spin moment": 0.0, "spin moment of Fe": 3.2}, "volume_above_measured_percent": -0.7}, {"method": "vdW-DF2", "program": "VASP 6.6.1", "qualified_as": {"net spin moment": "in its own antiferromagnetic order"}, "values": {"magnetic order": "antiferromagnetic", "net spin moment": 0.0, "spin moment of Fe": 3.26}, "volume_above_measured_percent": 4.1}, {"method": "vdW-DF3-opt2", "program": "VASP 6.6.1", "qualified_as": {"net spin moment": "in its own antiferromagnetic order"}, "values": {"magnetic order": "antiferromagnetic", "net spin moment": 0.0, "spin moment of Fe": 3.19}, "volume_above_measured_percent": -1.6}], "meta-GGAs": [{"method": "LAK", "program": "VASP 6.6.1", "qualified_as": {"net spin moment": "in its own antiferromagnetic order"}, "values": {"magnetic order": "antiferromagnetic", "net spin moment": 0.0, "spin moment of Fe": 3.65}, "volume_above_measured_percent": -0.2}, {"method": "MS2", "program": "VASP 6.6.1", "qualified_as": {"net spin moment": "in its own antiferromagnetic order"}, "values": {"magnetic order": "antiferromagnetic", "net spin moment": 0.0, "spin moment of Fe": 3.45}, "volume_above_measured_percent": -1.3}, {"method": "revTPSS", "program": "VASP 6.6.1", "qualified_as": {"net spin moment": "in its own antiferromagnetic order"}, "values": {"magnetic order": "antiferromagnetic", "net spin moment": 0.0, "spin moment of Fe": 3.33}, "volume_above_measured_percent": 0.3}, {"method": "r²SCAN", "program": "our DFT code", "qualified_as": {"net spin moment": "in its own antiferromagnetic order"}, "values": {"magnetic order": "antiferromagnetic", "net spin moment": 0.0, "spin moment of Fe": 3.53}, "volume_above_measured_percent": -1.2, "vCPU_hours": 1.1, "longest_run": "Our DFT code, r²SCAN single point (32 atoms, 16 k-points, spin-polarised, light settings): 47 s on 16 vCPUs (Intel Xeon)"}, {"method": "r²SCAN", "program": "VASP 6.6.1", "qualified_as": {"net spin moment": "in its own antiferromagnetic order"}, "values": {"magnetic order": "antiferromagnetic", "net spin moment": 0.0, "spin moment of Fe": 3.53}, "volume_above_measured_percent": -1.5}, {"method": "r²SCAN", "program": "ABINIT 10.8.3", "qualified_as": {"net spin moment": "in its own antiferromagnetic order"}, "values": {"magnetic order": "antiferromagnetic", "net spin moment": 0.0, "spin moment of Fe": 3.49}, "volume_above_measured_percent": -0.5}, {"method": "r²SCAN+D3", "program": "our DFT code", "qualified_as": {"net spin moment": "in its own antiferromagnetic order"}, "values": {"magnetic order": "antiferromagnetic", "net spin moment": 0.0, "spin moment of Fe": 3.52}, "volume_above_measured_percent": -2.3, "vCPU_hours": 1.1, "longest_run": "Our DFT code, r²SCAN+D3 relaxation (16 atoms, 48 k-points, spin-polarised, 6 steps): 78 s on 16 vCPUs (Intel Xeon)"}, {"method": "r²SCAN+D4", "program": "our DFT code", "qualified_as": {"net spin moment": "in its own antiferromagnetic order"}, "values": {"magnetic order": "antiferromagnetic", "net spin moment": 0.0, "spin moment of Fe": 3.55}, "volume_above_measured_percent": 2.0, "vCPU_hours": 0.89, "longest_run": "Our DFT code, r²SCAN+D4 single point with band energies (16 atoms, 200 k-points, bands at 101 k-points, spin-polarised): 40 s on 16 vCPUs (Intel Xeon)"}, {"method": "r²SCAN+rVV10", "program": "our DFT code", "qualified_as": {"net spin moment": "in its own antiferromagnetic order"}, "values": {"magnetic order": "antiferromagnetic", "net spin moment": 0.0, "spin moment of Fe": 3.52}, "volume_above_measured_percent": -2.4, "vCPU_hours": 1.1, "longest_run": "Our DFT code, r²SCAN+rVV10 single point (32 atoms, 16 k-points, spin-polarised, light settings): 41 s on 16 vCPUs (Intel Xeon)"}], "functionals with a Hubbard U": [{"method": "PBE+U", "program": "our DFT code", "qualified_as": {"net spin moment": "in its own antiferromagnetic order"}, "values": {"magnetic order": "antiferromagnetic", "net spin moment": 0.0, "spin moment of Fe": 3.59}, "volume_above_measured_percent": 3.6, "vCPU_hours": 0.77, "longest_run": "Our DFT code, PBE+U single point with band energies (16 atoms, 200 k-points, bands at 101 k-points, spin-polarised): 43 s on 16 vCPUs (AMD EPYC)"}, {"method": "r²SCAN+U", "program": "our DFT code", "qualified_as": {"net spin moment": "in its own antiferromagnetic order"}, "values": {"magnetic order": "antiferromagnetic", "net spin moment": 0.0, "spin moment of Fe": 3.7}, "volume_above_measured_percent": -0.1, "vCPU_hours": 1.1, "longest_run": "Our DFT code, r²SCAN+U single point with band energies (16 atoms, 200 k-points, bands at 55 k-points, spin-polarised): 52 s on 16 vCPUs (AMD EPYC)"}], "hybrid functionals": [{"method": "B3LYP", "program": "our DFT code", "qualified_as": {"net spin moment": "in its own antiferromagnetic order"}, "values": {"magnetic order": "antiferromagnetic", "net spin moment": 0.0, "spin moment of Fe": 3.67}, "volume_above_measured_percent": 2.0, "vCPU_hours": 5.7, "longest_run": "Our DFT code, B3LYP single point with band energies (16 atoms, 36 k-points, bands at 3 k-points, spin-polarised): 4.8 min on 16 vCPUs (Intel Xeon)"}, {"method": "HSE06", "program": "our DFT code", "qualified_as": {"net spin moment": "in its own antiferromagnetic order"}, "values": {"magnetic order": "antiferromagnetic", "net spin moment": 0.0, "spin moment of Fe": 3.74}, "volume_above_measured_percent": 0.2, "vCPU_hours": 4.4, "longest_run": "Our DFT code, HSE06 single point (16 atoms, 36 k-points, spin-polarised): 4.0 min on 16 vCPUs (Intel Xeon)"}, {"method": "HSE06+D3", "program": "our DFT code", "qualified_as": {"net spin moment": "in its own antiferromagnetic order"}, "values": {"magnetic order": "antiferromagnetic", "net spin moment": 0.0, "spin moment of Fe": 3.72}, "volume_above_measured_percent": -2.7, "vCPU_hours": 4.2, "longest_run": "Our DFT code, HSE06+D3 single point (16 atoms, 36 k-points, spin-polarised): 3.9 min on 16 vCPUs (AMD EPYC)"}, {"method": "HSEsol", "program": "our DFT code", "qualified_as": {"net spin moment": "in its own antiferromagnetic order"}, "values": {"magnetic order": "antiferromagnetic", "net spin moment": 0.0, "spin moment of Fe": 3.69}, "volume_above_measured_percent": -2.5, "vCPU_hours": 10, "longest_run": "Our DFT code, HSEsol single point (16 atoms, 36 k-points, spin-polarised): 13 min on 16 vCPUs (Intel Xeon)"}, {"method": "PBE0", "program": "our DFT code", "qualified_as": {"net spin moment": "in its own antiferromagnetic order"}, "values": {"magnetic order": "antiferromagnetic", "net spin moment": 0.0, "spin moment of Fe": 3.74}, "volume_above_measured_percent": 0.1, "vCPU_hours": 4.4, "longest_run": "Our DFT code, PBE0 single point (16 atoms, 36 k-points, spin-polarised): 2.6 min on 16 vCPUs (AMD EPYC)"}, {"method": "r²SCAN0", "program": "our DFT code", "qualified_as": {"net spin moment": "in its own antiferromagnetic order"}, "values": {"magnetic order": "antiferromagnetic", "net spin moment": 0.0, "spin moment of Fe": 3.83}, "volume_above_measured_percent": -1.7, "vCPU_hours": 3.8, "longest_run": "Our DFT code, r²SCAN0 single point (16 atoms, 36 k-points, spin-polarised): 2.2 min on 16 vCPUs (AMD EPYC)"}, {"method": "r²SCANh", "program": "our DFT code", "qualified_as": {"net spin moment": "in its own antiferromagnetic order"}, "values": {"magnetic order": "antiferromagnetic", "net spin moment": 0.0, "spin moment of Fe": 3.67}, "volume_above_measured_percent": -1.2, "vCPU_hours": 3.9, "longest_run": "Our DFT code, r²SCANh single point (16 atoms, 36 k-points, spin-polarised): 3.0 min on 16 vCPUs (AMD EPYC)"}]}, "without_a_value": [{"methods": ["SCAN in VASP"], "why": "Our set-up doesn't run it."}, {"methods": ["r²SCAN-L in VASP"], "why": "Our set-up doesn't run it."}, {"methods": ["OFR2 in VASP"], "why": "Our set-up doesn't run it."}]}